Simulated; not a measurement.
{"formula": "Sc3Ni2In4", "space_group": "P-6", "property": "plasma frequency and Fermi velocity", "method": {"name": "r²SCAN", "program": "The DFT code and BoltzTraP2 26.3.1", "known_error": "In our tests on 28 metals, its plasma frequencies missed the measured ones by 13% in the median and were mostly too high, most of all in the magnets Fe and FeSn, at 1.7 and 2.6 times the measured."}, "notes": ["BoltzTraP2 interpolated the bands from 140 irreducible k-points. The sums over the Fermi surface are at 300 K, without spin–orbit coupling. The plasma frequency is Drude's, unscreened. All electrons are taken to have one mean free path λ, which isn't calculated. Correlations that make electrons heavier are left out."], "caution": "Some of these results are doubtful; see the notes after them.", "structure": {"cell": {"a": 7.549, "c": 3.499}, "sites": [["Sc", "3j", 0.0405, 0.4195, 0], ["Ni", "1a", 0, 0, 0], ["Ni", "1d", "1/3", "2/3", 0.5], ["In", "1f", "2/3", "1/3", 0.5], ["In", "3k", 0.0024, 0.7444, 0.5]], "relaxed_in": "r²SCAN", "starting_structure": "a calculated one, made by putting other elements into a structure from the Materials Project or the Crystallography Open Database and relaxing it with the learned potential PET-OMat"}, "values": {"plasma_frequency_eV": 2.91, "rms_fermi_velocity_1e5_m_per_s": 4.86, "resistivity_times_mean_free_path_1e-16_ohm_m2": 29.5, "lowest_plasma_frequency_eV": 1.01, "highest_plasma_frequency_eV": 4.83, "resistivity_times_mean_free_path_along_best_axis_1e-16_ohm_m2": 10.9, "resistivity_times_mean_free_path_along_worst_axis_1e-16_ohm_m2": 203}, "ground_state": {"method": "r²SCAN", "program": "dft", "energy_above_hull_meV_per_atom": 0, "magnetic_order": "none"}, "notes_on_the_results": {"notes": ["The plasma frequency is 1.01 eV in the ab plane and 4.83 along c, with a root mean square of 2.91. On their own k-mesh, these sums have 0.26 states per eV and atom at the Fermi level.", "The resistivity times λ is 203 × 10⁻¹⁶ Ω m² in the ab plane and 10.9 along c, with a harmonic mean of 29.5.", "Its free electrons move almost only along one direction. Such a metal often opens a gap by a Peierls distortion, which needs a larger cell or less symmetry than the relaxation allows."]}, "run_times": {"this_property": ["r²SCAN single point with band energies (9 atoms, 297 k-points, bands at 56 k-points): 22 s on 4 vCPUs (AMD EPYC).", "r²SCAN single point with band energies, 2 runs (9 atoms, 297 k-points): 12 s (bands at 140 k-points) and 21 s (bands at 320 k-points) on 16 vCPUs (AMD EPYC).", "BoltzTraP2, band interpolation and Boltzmann transport, 2 runs (9 atoms, 6 bands): 3 s (140 irreducible k-points) and 4 s (56 irreducible k-points) on 4 vCPUs (Intel Xeon).", "Together these used 11 vCPU-minutes."]}}